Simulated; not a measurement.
{"formula": "Mg2Co3As", "space_group": "R-3m", "property": "relaxed structure and formation energy", "method": {"name": "r²SCAN", "program": "dft", "known_error": "On magnetic metals in our tests, it missed measured formation enthalpies by 0.08 eV per atom and volumes by 2% on average. Its competing phases and elements may have used any of our builds. Put on one zero, their energies agreed within 0.13 meV per atom in nine of ten, but about one magnetic run in fifty ended in another state."}, "notes": ["A learned potential took the relaxation's first steps, and DFT finished it. No distortion of lower symmetry was looked for, except any that an order of spins or orbitals brings, so the crystal may be unstable against one.", "The hull is built from a list of measured and predicted phases of these elements, in the same method. Most of those were relaxed by a learned potential and then loosely by DFT, which in a few left the potential's cell as it was.", "In our tests the cohesive energies of 22 transition metals missed by 0.4 eV per atom on average, and a compound carries its elements' errors in proportion.", "The states at the Fermi level are averaged over about 0.1 eV.", "Our list of phases has no other structure of this formula, so none was compared.", "r²SCAN puts the magnetic metals Cr, Fe and Co too low in energy beside many of their compounds, so one that has been made can seem unstable, most of all where that element is among its competing phases. In our tests, the formation energies of CoSb, Co₂P, Zr₂Co, HfCo₂, FeGe, FeSi and Cr₃Si lay about 0.1 to 0.2 eV per atom above measured ones, but those of Pt's alloys with Cr or Fe (CrPt₃, FePt, FePt₃ and Fe₃Pt) lay about as far below.", "r²SCAN can give a metal moments that are too large, or that the real one lacks, and can choose the wrong order."], "structure": {"cell": {"a": 4.994, "c": 11.328}, "sites": [["Mg", "6c", 0, 0, 0.3769], ["Co", "9d", 0.5, 0, 0.5], ["As", "3a", 0, 0, 0]], "relaxed_in": "r²SCAN", "before_relaxation": {"source": "a calculated one from the Alexandria database", "space_group": "R-3m", "cell": {"a": 5.023, "c": 11.246}, "sites": [["Mg", "6c", 0, 0, 0.376], ["Co", "9d", 0.5, 0, 0.5], ["As", "3a", 0, 0, 0]]}}, "values": {"formation_energy_eV_per_atom": -0.125, "energy_above_hull_meV_per_atom": 205, "cohesive_energy_eV_per_atom": 3.54, "band_gap_eV": 0.0, "states_at_fermi_level_per_eV_per_atom": 0.44, "unenhanced_sommerfeld_coefficient_mJ_per_K2_per_mol_of_atoms": 1.03, "density_g_per_cm3": 6.11, "volume_Å3_per_atom": 13.59, "magnetic_order": "antiferromagnetic", "kind_of_order_is_decided_in_this_method": true, "net_moment_μB_per_formula_unit": 0.0, "dimensions_of_bonding": 3, "is_polar": false, "nearest_neighbours_Å": {"Co–As": 2.38, "Mg–Co": 2.78}, "neighbours": {"Mg": "9 Co (3 at 2.78 and 6 at 2.86 Å), 4 Mg (1 at 2.79 and 3 at 3.05 Å) and 3 As at 2.93 Å", "Co": "2 As at 2.38 Å, 4 Co at 2.50 Å and 6 Mg (2 at 2.78 and 4 at 2.86 Å)", "As": "6 Co at 2.38 Å and 6 Mg at 2.93 Å"}, "lowest_mixture_of_other_formulas": [{"formula": "Co", "share_of_atoms": 0.5}, {"formula": "Mg3As2", "space_group": "Ia-3", "share_of_atoms": 0.417, "formation_energy_eV_per_atom": -0.794, "structure_is_from": "the Materials Project"}, {"formula": "Mg", "share_of_atoms": 0.083}], "energy_above_that_mixture_meV_per_atom": 205}, "notes_on_the_results": {"notes": ["Through its 3 As, Mg shares edges with 3 Mg, and corners with 9 Mg (Mg–As–Mg 117 to 180°). That count leaves out Co.", "The formation energy is relative to hcp Mg, ferromagnetic fcc Co (lower in r²SCAN than its usual form) and black As (not its usual form)."]}, "run_times": {"relaxation_and_ground_state": ["The learned potential PET-OMat, first guess at the structure, which DFT may not use (6 atoms): 7 s on 4 vCPUs (AMD EPYC).", "r²SCAN single point, 9 runs: from 7 s (6 atoms, 5×5×5 k-mesh, spin-polarised) to 32 s (6 atoms, 1,350 k-points, spin-polarised) on 4 vCPUs (Intel Xeon), summing to 2.5 min.", "r²SCAN single point, 6 runs (12 atoms, spin-polarised): from 11 s (242 k-points, light settings) to 25 s (250 k-points, light settings) on 16 vCPUs (Intel Xeon), summing to 2.1 min.", "r²SCAN relaxation, 5 runs (spin-polarised): from 12 s (6 atoms, 8×8×8 k-mesh, 4 steps) to 44 s (12 atoms, 256 k-points, 6 steps) on 16 vCPUs (Intel Xeon), summing to 1.8 min.", "r²SCAN single point with band energies (12 atoms, 675 k-points, bands at 150 k-points, spin-polarised): 49 s on 16 vCPUs (Intel Xeon).", "Together these used 87 vCPU-minutes."]}}